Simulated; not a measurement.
{"material": "amorphous In₀.₆Y₀.₄O₀.₉₁N₀.₃₉ on GaAs", "family": "amorphous insulators on silicon, germanium and other cubic channels", "design": {"channel": "GaAs", "host": "In", "guest": "Y", "share": 0.4, "nitrogen": 0.3}, "what": "one cell of amorphous In₀.₆Y₀.₄O₀.₉₁N₀.₃₉", "formula": "In30Y20N20O45", "method": "Quenched from the melt with the learned potential PET-MAD, which also gave the vibrations, and relaxed with its cell in r²SCAN (our DFT code). The gap with vibrations is from one snapshot, so its difference from the gap at rest is noisy. A gap is at Γ. It passes over one filled level for every 20 anions, and up to as many empty ones that are spread over fewer than ten atoms. The optical permittivity is from r²SCAN in VASP.", "check_against_measurements": {"summary": "This method failed its check, against internal photoemission from one group on 12 channels and photoemission from seven groups on silicon. Between channels, a change in the insulator's conduction edge over the channel's valence edge was 0.68 eV off (root mean square), where 0.5 was allowed and predicting no change gives 0.70. A change of insulator was 0.69 eV off for electrons, against 0.64, and 0.87 for holes, against 0.92. Without silica, both were about twice as far off as predicting no change. Against internal photoemission, the conduction edges of insulators other than silica lay 0.5 eV too low on silicon, on average, and 0.5 eV too high on germanium. Barriers for holes were 0.7 eV too high on average, and Al₂O₃'s and HfO₂'s on silicon 0.9 to 2.3 eV too high. Nine of the alloy channels weren't compared, SiGe among them. The channel's gap, which the barrier for electrons subtracts, is unchecked, as are the density, the permittivity and the bonds.", "properties": {}}, "caveats": ["By our own rule, a cell is partly crystallised if its cations' strongest Bragg peak is over half a perfect crystal's. Glassy ones have 0.15 to 0.4 of it, and some lie between.", "The hybrid's gaps of these glasses can miss those of real films by about 2 eV either way. Silica's is 9.9 eV against a measured 8.9 (Afanas'ev and Stesmans, 2000)."], "quench_ps": 13.8, "partly_crystallised": false, "density_g_cm3": 5.829, "optical_permittivity_zz": 5.093, "gap_ev": {"r2scan": 1.291, "hse06": 2.043, "dielectric_dependent_pbe0": 2.356, "dielectric_dependent_pbe0_with_vibrations": 2.165}, "cations": {"In": {"anions_around": 4.367, "median_bond_angstrom": 2.146}, "Y": {"anions_around": 5.8, "median_bond_angstrom": 2.318}}, "largest_force_left_ev_angstrom": 0.04, "structure_from_learned_potential": {"lattice_angstrom": [[12.136, 0.0, 0.0], [0.0, 12.136, 0.0], [0.0, 0.0, 12.136]], "sites_fractional": [["N", 0.2949, 0.4439, 0.4069], ["Y", 0.8066, 0.8673, 0.7944], ["Y", 0.1886, 0.5532, 0.977], ["O", 0.7186, 0.1738, 0.9061], ["Y", 0.9305, 0.6347, 0.2157], ["N", 0.3531, 0.8716, 0.1531], ["Y", 0.9931, 0.3859, 0.1212], ["In", 0.4143, 0.0387, 0.1371], ["O", 0.1724, 0.4325, 0.13], ["N", 0.6702, 0.1481, 0.1443], ["N", 0.8412, 0.4864, 0.7579], ["O", 0.7503, 0.6424, 0.2205], ["O", 0.4602, 0.36, 0.7096], ["O", 0.5118, 0.647, 0.1175], ["N", 0.3787, 0.0372, 0.5352], ["Y", 0.2503, 0.5507, 0.2495], ["Y", 0.5559, 0.7036, 0.7689], ["O", 0.6176, 0.5388, 0.6781], ["O", 0.5823, 0.5216, 0.4296], ["Y", 0.2005, 0.3352, 0.5329], ["In", 0.2907, 0.3116, 0.086], ["In", 0.1963, 0.0557, 0.9701], ["In", 0.4768, 0.9604, 0.8481], ["Y", 0.7845, 0.5984, 0.614], ["In", 0.2903, 0.5901, 0.5017], ["O", 0.9039, 0.4577, 0.2764], ["In", 0.1734, 0.8468, 0.1587], ["In", 0.3743, 0.5046, 0.7496], ["In", 0.1483, 0.1365, 0.2501], ["Y", 0.8461, 0.1432, 0.2012], ["N", 0.2623, 0.1419, 0.1162], ["O", 0.3023, 0.2907, 0.9149], ["O", 0.4991, 0.8047, 0.9204], ["O", 0.8688, 0.2771, 0.0516], ["N", 0.927, 0.1939, 0.5551], ["In", 0.9673, 0.91, 0.3374], ["O", 0.0687, 0.4118, 0.9402], ["O", 0.6412, 0.6126, 0.9129], ["O", 0.4955, 0.0707, 0.9892], ["Y", 0.9249, 0.3217, 0.4064], ["N", 0.3686, 0.5673, 0.9186], ["In", 0.14, 0.5988, 0.7191], ["N", 0.0631, 0.6429, 0.8674], ["O", 0.8605, 0.0469, 0.7704], ["In", 0.4964, 0.5031, 0.0259], ["N", 0.8153, 0.9881, 0.3264], ["N", 0.4129, 0.6447, 0.6185], ["O", 0.6795, 0.034, 0.568], ["Y", 0.6748, 0.0149, 0.0154], ["In", 0.3896, 0.736, 0.0319], ["In", 0.313, 0.0842, 0.6892], ["In", 0.1102, 0.8121, 0.8516], ["N", 0.1245, 0.967, 0.283], ["O", 0.9856, 0.8593, 0.7376], ["O", 0.2298, 0.6775, 0.1063], ["In", 0.5311, 0.9537, 0.5485], ["O", 0.0123, 0.9554, 0.5041], ["In", 0.401, 0.1623, 0.4215], ["In", 0.9422, 0.8921, 0.0437], ["O", 0.0092, 0.2383, 0.2492], ["O", 0.6452, 0.8779, 0.1388], ["Y", 0.7258, 0.4864, 0.3176], ["Y", 0.6879, 0.1139, 0.7349], ["N", 0.5838, 0.3767, 0.9445], ["O", 0.9334, 0.5503, 0.0622], ["In", 0.687, 0.2854, 0.0444], ["In", 0.5188, 0.6718, 0.4763], ["O", 0.2218, 0.1777, 0.4059], ["O", 0.717, 0.7473, 0.698], ["O", 0.6129, 0.3925, 0.2187], ["O", 0.2879, 0.8392, 0.4488], ["O", 0.0504, 0.4176, 0.4988], ["Y", 0.3061, 0.815, 0.6348], ["O", 0.9801, 0.808, 0.1894], ["In", 0.612, 0.2194, 0.2907], ["O", 0.2481, 0.7419, 0.7831], ["Y", 0.1975, 0.9912, 0.4641], ["O", 0.7889, 0.4394, 0.5093], ["O", 0.4755, 0.8655, 0.6914], ["Y", 0.5885, 0.3848, 0.5763], ["O", 0.0763, 0.1302, 0.8793], ["O", 0.4942, 0.1129, 0.7487], ["O", 0.3073, 0.0113, 0.8464], ["Y", 0.0177, 0.0803, 0.681], ["N", 0.8976, 0.6927, 0.4883], ["In", 0.8031, 0.1031, 0.4679], ["O", 0.9635, 0.2615, 0.7751], ["N", 0.7752, 0.2358, 0.3513], ["In", 0.4598, 0.4269, 0.3275], ["N", 0.5514, 0.8345, 0.4119], ["In", 0.0299, 0.5823, 0.4594], ["O", 0.1838, 0.9612, 0.6458], ["O", 0.8675, 0.0435, 0.0427], ["O", 0.6925, 0.2917, 0.6883], ["O", 0.1842, 0.1984, 0.6636], ["O", 0.8117, 0.8146, 0.9676], ["In", 0.3966, 0.8242, 0.3163], ["In", 0.0075, 0.7988, 0.5775], ["In", 0.68, 0.4629, 0.826], ["In", 0.8983, 0.1657, 0.9087], ["O", 0.3909, 0.4315, 0.1603], ["In", 0.6767, 0.8901, 0.304], ["N", 0.1446, 0.678, 0.5645], ["N", 0.1114, 0.9023, 0.0001], ["Y", 0.4693, 0.2535, 0.8555], ["O", 0.0924, 0.6096, 0.3023], ["O", 0.4794, 0.0778, 0.2901], ["Y", 0.6743, 0.7122, 0.0659], ["Y", 0.1402, 0.3022, 0.8155], ["In", 0.8612, 0.3321, 0.6569], ["O", 0.6561, 0.9597, 0.8368], ["N", 0.216, 0.4449, 0.6959], ["In", 0.9385, 0.527, 0.8915], ["N", 0.5135, 0.2887, 0.4219], ["O", 0.384, 0.6511, 0.3506]]}, "structure_after_r2scan": {"lattice_angstrom": [[12.486, 0.163, 0.283], [0.163, 11.988, -0.417], [0.283, -0.417, 11.867]], "sites_fractional": [["N", 0.2461, 0.4731, 0.4218], ["Y", 0.8458, 0.8873, 0.8158], ["Y", 0.1856, 0.5564, 0.957], ["O", 0.732, 0.1651, 0.9107], ["Y", 0.9175, 0.6437, 0.2566], ["N", 0.3586, 0.8431, 0.1411], ["Y", 0.9912, 0.3964, 0.1293], ["In", 0.4012, 0.0137, 0.1464], ["O", 0.1776, 0.4096, 0.0972], ["N", 0.6742, 0.1614, 0.144], ["N", 0.8225, 0.4843, 0.7571], ["O", 0.7416, 0.6786, 0.2596], ["O", 0.5144, 0.4264, 0.7027], ["O", 0.5294, 0.6597, 0.1155], ["N", 0.3719, 0.0427, 0.5283], ["Y", 0.2367, 0.5299, 0.2269], ["Y", 0.6197, 0.7639, 0.767], ["O", 0.6407, 0.6277, 0.6339], ["O", 0.5632, 0.5131, 0.4259], ["Y", 0.1807, 0.3433, 0.5417], ["In", 0.2993, 0.287, 0.0769], ["In", 0.191, 0.0455, 0.9779], ["In", 0.4821, 0.9833, 0.851], ["Y", 0.8126, 0.6037, 0.604], ["In", 0.289, 0.6444, 0.4806], ["O", 0.8713, 0.4545, 0.2716], ["In", 0.1842, 0.8353, 0.1624], ["In", 0.377, 0.5385, 0.7454], ["In", 0.1406, 0.1403, 0.2617], ["Y", 0.8386, 0.1554, 0.2031], ["N", 0.2618, 0.1264, 0.124], ["O", 0.3042, 0.2721, 0.9014], ["O", 0.4583, 0.8061, 0.868], ["O", 0.866, 0.2849, 0.0623], ["N", 0.9154, 0.1955, 0.5435], ["In", 0.9759, 0.9301, 0.3457], ["O", 0.0414, 0.4296, 0.9445], ["O", 0.6539, 0.643, 0.894], ["O", 0.5042, 0.0424, 0.0135], ["Y", 0.8988, 0.3394, 0.4115], ["N", 0.3774, 0.5495, 0.9366], ["In", 0.1322, 0.5821, 0.7079], ["N", 0.0399, 0.6382, 0.8551], ["O", 0.8622, 0.0548, 0.757], ["In", 0.4995, 0.4886, 0.0634], ["N", 0.8188, 0.9867, 0.3229], ["N", 0.3962, 0.6562, 0.6146], ["O", 0.6622, 0.0366, 0.5597], ["Y", 0.6771, 0.0072, 0.0305], ["In", 0.4079, 0.718, 0.004], ["In", 0.2969, 0.0754, 0.6895], ["In", 0.0996, 0.799, 0.8591], ["N", 0.1337, 0.9683, 0.2903], ["O", 0.0112, 0.8802, 0.7415], ["O", 0.2007, 0.6621, 0.1111], ["In", 0.521, 0.9557, 0.5221], ["O", 0.0309, 0.9472, 0.5131], ["In", 0.3809, 0.1674, 0.4182], ["In", 0.9467, 0.8881, 0.0713], ["O", 0.0001, 0.2435, 0.2538], ["O", 0.6592, 0.8679, 0.1422], ["Y", 0.7035, 0.5035, 0.3043], ["Y", 0.6858, 0.1102, 0.7381], ["N", 0.5837, 0.3792, 0.9359], ["O", 0.8659, 0.5787, 0.0706], ["In", 0.688, 0.2959, 0.0395], ["In", 0.5376, 0.6712, 0.5115], ["O", 0.2153, 0.2014, 0.4083], ["O", 0.7957, 0.769, 0.6963], ["O", 0.6227, 0.4231, 0.1714], ["O", 0.2983, 0.7968, 0.3974], ["O", 0.0206, 0.4179, 0.53], ["Y", 0.338, 0.8124, 0.7216], ["O", 0.9854, 0.8009, 0.2086], ["In", 0.5926, 0.2141, 0.2899], ["O", 0.2428, 0.7011, 0.8221], ["Y", 0.2201, 0.9436, 0.464], ["O", 0.7705, 0.459, 0.4916], ["O", 0.5012, 0.8831, 0.6772], ["Y", 0.6215, 0.3695, 0.5364], ["O", 0.0761, 0.1503, 0.9242], ["O", 0.5045, 0.1324, 0.7685], ["O", 0.3088, 0.0007, 0.8437], ["Y", 0.0079, 0.0873, 0.6585], ["N", 0.9214, 0.6822, 0.4593], ["In", 0.7842, 0.1096, 0.4679], ["O", 0.9692, 0.2531, 0.7798], ["N", 0.739, 0.2509, 0.3771], ["In", 0.4186, 0.4401, 0.3583], ["N", 0.5565, 0.8115, 0.4029], ["In", 0.0606, 0.563, 0.4464], ["O", 0.2205, 0.9208, 0.6457], ["O", 0.8703, 0.0394, 0.0469], ["O", 0.6946, 0.28, 0.6756], ["O", 0.1697, 0.1884, 0.6681], ["O", 0.8289, 0.8129, 0.9792], ["In", 0.441, 0.7639, 0.2724], ["In", 0.0001, 0.7924, 0.5808], ["In", 0.6564, 0.4779, 0.8129], ["In", 0.9023, 0.1665, 0.9185], ["O", 0.3867, 0.4028, 0.173], ["In", 0.7011, 0.8553, 0.3091], ["N", 0.1334, 0.6763, 0.5674], ["N", 0.1109, 0.8963, 0.0117], ["Y", 0.463, 0.3018, 0.8243], ["O", 0.0643, 0.5375, 0.2675], ["O", 0.4728, 0.0761, 0.2896], ["Y", 0.7104, 0.6971, 0.0648], ["Y", 0.1343, 0.2984, 0.8345], ["In", 0.8609, 0.323, 0.6755], ["O", 0.6649, 0.9408, 0.8407], ["N", 0.2278, 0.4369, 0.7237], ["In", 0.9127, 0.5387, 0.8996], ["N", 0.4875, 0.2964, 0.4194], ["O", 0.3865, 0.6054, 0.3079]]}, "run_times": ["r²SCAN and HSE06 on the channel's crystal in our DFT code (8 atoms): 46 s on 16 vCPUs (Intel Xeon).", "melt, quench and vibrations of the glass with PET-MAD, 6 runs (115 atoms): 1,806 to 2,741 s each on 4 vCPUs (AMD EPYC).", "r²SCAN relaxation of the glass in our DFT code, 6 runs (115 atoms): 207 to 934 s each on 16 vCPUs (AMD EPYC, Intel Xeon).", "levels of the glass in our DFT code, once with HSE06 and twice with dielectric-dependent PBE0, 6 runs (115 atoms): 429 to 728 s each on 16 vCPUs (AMD EPYC, Intel Xeon).", "melt and quench of the insulator on the channel with PET-MAD, 10 runs (241 atoms): 912 to 1,546 s each on 16 vCPUs (AMD EPYC).", "r²SCAN relaxation of the stack in our DFT code, 10 runs (241 atoms): 264 to 825 s each on 16 vCPUs (AMD EPYC, Intel Xeon)."]}